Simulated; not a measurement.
{"material": "amorphous SiO₂/largely crystalline HfO₂ with an oxide layer of 50% Ga and 50% Li", "family": "dipole layers between amorphous silica and largely crystalline hafnia", "design": {"dopant": "Li", "codopant": "Ga", "share": 50}, "added_cations_1e14_per_cm2": {"Ga": 3.63, "Li": 3.63}, "method": "Learned potentials made this structure. NEP89 quenched the two films, and PET-MAD relaxed them, and then, with every mass set to 25 u, melted the middle of the stack at 5000 K, held it at 3200 K for 4.5 ps, cooled it to 1400 K in 9 ps and then to 100 K, and relaxed it. r²SCAN at 500 eV (PAW, Γ point, dipole correction) then relaxed it for up to 12 steps, towards 0.12 eV/Å. Atoms tagged 0 stayed where the potentials put them, and those tagged 2 moved as one body. The undoped stacks' and crystalline oxides' values were calculated beforehand in the DFT code, with the same PAW files. A threshold shift is the vacuum step of a blank, which is the same stack with a layer of HfO₂, less this stack's.", "check_against_measurements": "This method missed its check: for six elements, differences between mean shifts were 0.32 V off, where 0.25 was allowed and predicting no change gives 0.44. That supports a large change's direction, and not its size. The other quantities are unchecked. No measured shift was compared for Ga. No measured shift was compared for Li.", "limits": "There is no silicon channel, gate metal or fixed charge, and the layer was put at the interface by hand. The potentials have no explicit long-range electrostatics. PET-MAD's energies favour large dipoles more than r²SCAN's do, so it probably exaggerates differences between layers. The slab's free faces can set its gap. The melt's height is fixed by an assumed volume for each oxide, which the added thickness mostly repeats.", "note": "This is one small glass. Its step scatters from glass to glass by 0.6 to 1.2 V, depending on the layer, so only the mean of many is a prediction. A state's shares are as the DFT code divides it among the atoms, and another division would give other shares.", "zero_of_the_shifts": "The blank only adds HfO₂ to HfO₂, which should shift nothing, yet its vacuum step lies 0.26 ± 0.05 V from that of the stack with no layer, for an unknown cause. So the zero of these shifts is unsure by about that much, and those from the blank were mostly more negative than the measured ones.", "threshold_shift_of_all_cells_V": {"mean": -0.603, "standard_error": 0.082, "cells": 127, "mean_from_the_stack_with_no_layer": -0.336}, "r2SCAN": {"vacuum_step_hafnia_less_silica_eV": -2.295, "slab_gap_eV": 3.029, "highest_filled_state_shares": {"O": 0.93, "Si": 0.04, "Hf": 0.0, "Li": 0.03, "Ga": 0.0}, "lowest_empty_state_shares": {"O": 0.4, "Si": 0.0, "Hf": 0.59, "Li": 0.0, "Ga": 0.0}, "threshold_shift_V": 0.956, "largest_force_left_eV_per_angstrom": 0.117, "dopants": {"Ga": {"effective_coordination_number": 3.91, "oxygen_bond_angstrom": 1.848, "share_of_its_oxygens_on_Si": 0.79, "share_of_its_oxygens_on_Hf": 0.36}, "Li": {"effective_coordination_number": 2.46, "oxygen_bond_angstrom": 1.94, "share_of_its_oxygens_on_Si": 0.89, "share_of_its_oxygens_on_Hf": 0.22}}, "Si_O_Si_bridges": 40, "oxygens_on_one_Si": 16, "O_O_bonds": 0}, "structure_from_the_learned_potentials": {"cell_angstrom": [10.5, 10.5, 28.0], "elements": "O Si O O O O Si O O O Si O O O Si O O Si O Si O Si O O O Si O Si Si O Si Si O O O O Si O O O O O Si O O O O O Si Si Si Si O O O O O O O O Si O O Si Si Si O O Si O Si O Hf O O O Hf Hf Hf O O O Hf Hf O O O Hf Hf O O Hf O O O O Hf O O Hf Hf Hf O O O O O O Hf O Hf O O O O O Hf O Hf Hf O Hf O Hf O O O O O O Hf O Hf O O O O O Hf Hf O O O O Li Li Ga Li O O O Ga Ga Li O O O Ga O O", "tags": "1010111101100101101110101000101111011100001000010010101001000001011011002222222111221221121211111221122211222111212121212121212122112212121112111111111111111111", "positions_angstrom": [[7.518, 1.725, 14.083], [9.276, 6.598, 8.741], [3.376, 9.804, 11.404], [2.996, 5.014, 5.024], [8.6, 3.052, 12.03], [2.446, 9.799, 13.808], [9.521, 4.048, 15.582], [4.616, 0.791, 13.273], [1.563, 6.036, 6.755], [8.822, 6.152, 10.205], [3.82, 9.947, 12.946], [9.256, 2.443, 7.309], [2.486, 1.594, 8.749], [10.268, 9.506, 13.256], [8.118, 1.306, 7.198], [0.054, 1.802, 10.278], [4.46, 5.985, 12.346], [5.619, 5.34, 8.295], [7.57, 9.378, 13.427], [4.434, 9.366, 10.228], [8.426, 4.156, 14.454], [3.418, 9.474, 7.278], [5.948, 9.686, 15.34], [8.483, 7.932, 8.223], [5.807, 10.129, 10.286], [4.455, 5.193, 5.727], [5.246, 6.572, 5.365], [1.819, 4.564, 6.092], [8.87, 9.596, 12.472], [4.248, 5.209, 7.385], [6.254, 8.628, 14.088], [1.384, 2.536, 9.634], [1.127, 4.129, 17.508], [0.474, 2.341, 12.773], [0.328, 7.123, 8.688], [4.542, 7.725, 10.31], [1.053, 9.07, 14.17], [1.218, 4.989, 12.704], [0.644, 3.569, 8.596], [4.739, 2.2, 7.441], [10.146, 8.079, 6.314], [4.772, 8.794, 6.702], [8.359, 6.959, 11.518], [6.522, 4.073, 7.776], [7.016, 1.912, 6.164], [3.622, 9.763, 8.881], [6.17, 6.789, 7.823], [8.928, 0.561, 11.796], [5.922, 2.996, 6.685], [5.887, 7.631, 6.45], [9.78, 1.958, 11.705], [8.675, 8.676, 6.797], [4.875, 8.704, 13.222], [8.685, 10.321, 6.846], [2.13, 3.188, 10.966], [0.257, 4.085, 5.988], [2.465, 3.141, 6.613], [8.721, 8.54, 11.256], [2.119, 8.528, 7.131], [7.323, 1.287, 8.612], [10.026, 3.853, 7.442], [3.101, 0.407, 6.545], [5.366, 3.873, 5.425], [5.259, 6.479, 11.023], [0.922, 7.451, 7.194], [7.647, 3.204, 13.368], [6.748, 6.813, 11.608], [9.201, 5.213, 7.842], [1.717, 3.436, 12.579], [5.395, 5.312, 9.883], [3.167, 1.871, 7.293], [7.318, 8.254, 5.96], [9.703, 2.356, 21.446], [8.348, 9.36, 22.907], [3.098, 5.856, 22.917], [8.348, 5.855, 22.908], [9.716, 5.855, 21.44], [7.047, 4.103, 22.546], [9.716, 9.357, 21.438], [1.289, 7.477, 13.93], [9.59, 0.572, 17.373], [4.132, 7.718, 17.256], [1.801, 7.605, 22.546], [7.053, 7.606, 22.538], [9.392, 5.812, 19.276], [8.29, 0.62, 20.956], [5.898, 2.358, 22.974], [0.043, 2.404, 17.656], [7.97, 7.605, 18.842], [3.04, 4.098, 20.965], [1.665, 5.881, 19.145], [1.794, 0.608, 22.554], [9.08, 4.176, 17.192], [4.227, 9.297, 19.313], [6.618, 7.585, 17.233], [6.723, 0.693, 17.278], [5.526, 9.372, 17.458], [0.646, 2.356, 22.976], [5.569, 4.103, 21.162], [5.424, 2.311, 17.607], [2.722, 4.073, 18.805], [4.464, 5.856, 21.444], [0.32, 4.103, 21.163], [5.908, 5.861, 22.966], [4.174, 0.515, 17.336], [9.406, 2.451, 19.28], [3.052, 7.608, 20.962], [5.568, 0.61, 21.162], [4.452, 2.357, 21.453], [1.69, 2.015, 18.669], [3.01, 0.516, 18.917], [4.147, 5.755, 19.037], [5.909, 9.354, 22.968], [9.081, 6.475, 12.85], [5.579, 7.608, 21.15], [9.337, 7.57, 17.337], [7.047, 0.609, 22.545], [6.911, 2.355, 19.12], [4.463, 9.358, 21.446], [0.099, 9.159, 17.497], [3.09, 2.359, 22.934], [2.818, 7.604, 18.766], [8.291, 4.097, 20.958], [7.821, 4.174, 18.885], [0.657, 5.859, 22.97], [1.694, 9.504, 18.718], [3.097, 9.359, 22.918], [4.168, 2.381, 19.313], [0.32, 0.61, 21.163], [3.039, 0.62, 20.967], [5.387, 5.976, 17.358], [10.43, 5.404, 15.444], [1.795, 4.103, 22.553], [8.34, 2.358, 22.925], [1.366, 7.499, 17.289], [0.33, 7.607, 21.153], [6.817, 5.92, 19.072], [8.303, 7.608, 20.952], [8.054, 0.6, 18.833], [0.189, 5.923, 17.682], [6.901, 9.379, 19.001], [0.656, 9.353, 22.969], [3.718, 3.709, 17.11], [9.422, 9.338, 19.29], [5.629, 1.153, 9.146], [7.556, 10.466, 9.908], [5.678, 5.642, 13.744], [9.305, 0.953, 15.181], [10.223, 2.593, 15.621], [0.568, 9.617, 15.619], [4.711, 5.316, 15.318], [0.115, 6.083, 13.687], [3.907, 3.635, 15.181], [2.694, 6.375, 12.872], [6.552, 7.102, 14.434], [2.832, 3.268, 13.751], [6.359, 4.142, 17.389], [5.876, 0.999, 14.536], [5.185, 2.348, 15.544], [6.292, 4.021, 13.123]]}, "structure_after_r2SCAN": {"cell_angstrom": [10.5, 10.5, 28.0], "elements": "O Si O O O O Si O O O Si O O O Si O O Si O Si O Si O O O Si O Si Si O Si Si O O O O Si O O O O O Si O O O O O Si Si Si Si O O O O O O O O Si O O Si Si Si O O Si O Si O Hf O O O Hf Hf Hf O O O Hf Hf O O O Hf Hf O O Hf O O O O Hf O O Hf Hf Hf O O O O O O Hf O Hf O O O O O Hf O Hf Hf O Hf O Hf O O O O O O Hf O Hf O O O O O Hf Hf O O O O Li Li Ga Li O O O Ga Ga Li O O O Ga O O", "tags": "1010111101100101101110101000101111011100001000010010101001000001011011002222222111221221121211111221122211222111212121212121212122112212121112111111111111111111", "positions_angstrom": [[7.482, 1.613, 13.988], [9.276, 6.598, 8.741], [3.332, 9.746, 11.368], [2.996, 5.014, 5.024], [8.521, 2.955, 11.916], [2.427, 9.696, 13.787], [9.464, 3.888, 15.473], [4.572, 0.706, 13.229], [1.563, 6.036, 6.755], [8.815, 6.108, 10.189], [3.784, 9.86, 12.9], [9.256, 2.443, 7.309], [2.486, 1.594, 8.749], [10.246, 9.423, 13.204], [8.118, 1.306, 7.198], [0.029, 1.739, 10.211], [4.407, 5.932, 12.305], [5.619, 5.34, 8.295], [7.557, 9.283, 13.389], [4.431, 9.348, 10.215], [8.373, 4.035, 14.345], [3.418, 9.474, 7.278], [5.904, 9.55, 15.27], [8.483, 7.932, 8.223], [5.796, 10.123, 10.3], [4.455, 5.193, 5.727], [5.246, 6.572, 5.365], [1.819, 4.564, 6.092], [8.849, 9.519, 12.422], [4.248, 5.209, 7.385], [6.227, 8.514, 14.008], [1.361, 2.502, 9.603], [1.035, 3.927, 17.436], [0.394, 2.283, 12.714], [0.328, 7.123, 8.688], [4.56, 7.712, 10.282], [1.029, 8.962, 14.108], [1.169, 4.906, 12.652], [0.644, 3.569, 8.596], [4.739, 2.2, 7.441], [10.146, 8.079, 6.314], [4.772, 8.794, 6.702], [8.328, 6.894, 11.499], [6.522, 4.073, 7.776], [7.016, 1.912, 6.164], [3.622, 9.763, 8.881], [6.17, 6.789, 7.823], [8.91, 0.476, 11.737], [5.922, 2.996, 6.685], [5.887, 7.631, 6.45], [9.732, 1.887, 11.619], [8.675, 8.676, 6.797], [4.852, 8.62, 13.142], [8.685, 10.321, 6.846], [2.099, 3.126, 10.941], [0.257, 4.085, 5.988], [2.465, 3.141, 6.613], [8.692, 8.467, 11.212], [2.119, 8.528, 7.131], [7.323, 1.287, 8.612], [10.026, 3.853, 7.442], [3.101, 0.407, 6.545], [5.366, 3.873, 5.425], [5.228, 6.449, 11.002], [0.922, 7.451, 7.194], [7.582, 3.089, 13.258], [6.72, 6.747, 11.599], [9.201, 5.213, 7.842], [1.659, 3.35, 12.531], [5.369, 5.285, 9.873], [3.167, 1.871, 7.293], [7.318, 8.254, 5.96], [9.589, 2.141, 21.341], [8.234, 9.145, 22.802], [2.984, 5.641, 22.812], [8.234, 5.64, 22.803], [9.602, 5.64, 21.334], [6.933, 3.888, 22.441], [9.602, 9.142, 21.333], [1.256, 7.373, 13.863], [9.49, 0.372, 17.262], [4.048, 7.516, 17.157], [1.687, 7.39, 22.442], [6.939, 7.391, 22.433], [9.297, 5.6, 19.179], [8.176, 0.405, 20.851], [5.784, 2.143, 22.87], [-0.05, 2.2, 17.541], [7.878, 7.408, 18.731], [2.926, 3.883, 20.86], [1.577, 5.686, 19.051], [1.679, 0.393, 22.449], [8.995, 3.988, 17.075], [4.128, 9.091, 19.213], [6.535, 7.395, 17.135], [6.639, 0.511, 17.192], [5.438, 9.18, 17.362], [0.532, 2.141, 22.871], [5.455, 3.888, 21.057], [5.339, 2.118, 17.532], [2.63, 3.866, 18.699], [4.35, 5.641, 21.339], [0.206, 3.888, 21.058], [5.794, 5.646, 22.861], [4.087, 0.32, 17.242], [9.311, 2.258, 19.168], [2.938, 7.393, 20.857], [5.454, 0.395, 21.057], [4.338, 2.142, 21.348], [1.589, 1.794, 18.551], [2.911, 0.314, 18.811], [4.059, 5.548, 18.942], [5.795, 9.139, 22.863], [9.034, 6.423, 12.845], [5.465, 7.392, 21.045], [9.256, 7.374, 17.238], [6.932, 0.394, 22.44], [6.812, 2.154, 19.046], [4.349, 9.143, 21.341], [0.015, 8.962, 17.404], [2.975, 2.144, 22.83], [2.73, 7.402, 18.654], [8.177, 3.882, 20.852], [7.736, 3.971, 18.778], [0.542, 5.644, 22.865], [1.599, 9.298, 18.626], [2.983, 9.144, 22.813], [4.062, 2.172, 19.219], [0.206, 0.395, 21.058], [2.925, 0.405, 20.862], [5.312, 5.779, 17.268], [10.387, 5.238, 15.374], [1.681, 3.888, 22.448], [8.226, 2.143, 22.82], [1.281, 7.302, 17.193], [0.216, 7.392, 21.048], [6.732, 5.725, 18.973], [8.189, 7.393, 20.848], [7.965, 0.407, 18.724], [0.108, 5.725, 17.596], [6.806, 9.186, 18.899], [0.542, 9.138, 22.864], [3.64, 3.522, 17.021], [9.322, 9.134, 19.19], [5.628, 1.172, 9.172], [7.543, 10.455, 9.891], [5.63, 5.529, 13.672], [9.244, 0.799, 15.062], [10.155, 2.43, 15.51], [0.537, 9.468, 15.566], [4.698, 5.146, 15.256], [0.073, 5.984, 13.642], [3.869, 3.476, 15.096], [2.615, 6.309, 12.751], [6.496, 6.989, 14.365], [2.758, 3.149, 13.705], [6.283, 3.941, 17.312], [5.863, 0.864, 14.459], [5.142, 2.189, 15.475], [6.222, 3.903, 13.041]]}, "run_times": ["melt and quench of 2 cells with the learned potential PET-MAD, 64 runs (160 atoms): 3,092 to 6,317 s each on 4 vCPUs (AMD EPYC, Intel Xeon).", "r²SCAN relaxation, 128 runs (160 atoms): 94 to 675 s each on 16 vCPUs (AMD EPYC, Intel Xeon).", "HSE06 single point, 4 runs (160 atoms): 408 to 799 s each on 16 vCPUs (AMD EPYC, Intel Xeon)."]}